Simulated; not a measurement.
{"material": "amorphous SiO₂/largely crystalline HfO₂ with an oxide layer of 50% Mo and 50% Y", "family": "dipole layers between amorphous silica and largely crystalline hafnia", "design": {"dopant": "Y", "codopant": "Mo", "share": 50}, "added_cations_1e14_per_cm2": {"Mo": 3.63, "Y": 3.63}, "method": "Learned potentials made this structure. NEP89 quenched the two films, and PET-MAD relaxed them, and then, with every mass set to 25 u, melted the middle of the stack at 5000 K, held it at 3200 K for 4.5 ps, cooled it to 1400 K in 9 ps and then to 100 K, and relaxed it. r²SCAN at 500 eV (PAW, Γ point, dipole correction) then relaxed it for up to 12 steps, towards 0.12 eV/Å. Atoms tagged 0 stayed where the potentials put them, and those tagged 2 moved as one body. The undoped stacks' and crystalline oxides' values were calculated beforehand in the DFT code, with the same PAW files. A threshold shift is the vacuum step of a blank, which is the same stack with a layer of HfO₂, less this stack's.", "check_against_measurements": "This method missed its check: for six elements, differences between mean shifts were 0.32 V off, where 0.25 was allowed and predicting no change gives 0.44. That supports a large change's direction, and not its size. The other quantities are unchecked. No measured shift was compared for Mo. Measured with Y alone, in other stacks: −0.14 V for 0.1 nm of its oxide, and −0.22 V for 0.7 nm (Zheng et al., IEEE Transactions on Electron Devices, 2022).", "limits": "There is no silicon channel, gate metal or fixed charge, and the layer was put at the interface by hand. The potentials have no explicit long-range electrostatics. PET-MAD's energies favour large dipoles more than r²SCAN's do, so it probably exaggerates differences between layers. The slab's free faces can set its gap. The melt's height is fixed by an assumed volume for each oxide, which the added thickness mostly repeats.", "note": "This is one small glass. Its step scatters from glass to glass by 0.6 to 1.2 V, depending on the layer, so only the mean of many is a prediction. A state's shares are as the DFT code divides it among the atoms, and another division would give other shares.", "zero_of_the_shifts": "The blank only adds HfO₂ to HfO₂, which should shift nothing, yet its vacuum step lies 0.26 ± 0.05 V from that of the stack with no layer, for an unknown cause. So the zero of these shifts is unsure by about that much, and those from the blank were mostly more negative than the measured ones. This layer's mean shift is negative from the blank and positive from the stack with no layer, so the calculation doesn't show which way it moves a threshold.", "threshold_shift_of_all_cells_V": {"mean": -0.226, "standard_error": 0.074, "cells": 128, "mean_from_the_stack_with_no_layer": 0.039}, "r2SCAN": {"vacuum_step_hafnia_less_silica_eV": -2.275, "slab_gap_eV": 3.115, "highest_filled_state_shares": {"O": 0.95, "Si": 0.03, "Hf": 0.0, "Y": 0.01, "Mo": 0.0}, "lowest_empty_state_shares": {"O": 0.37, "Si": 0.03, "Hf": 0.0, "Y": 0.0, "Mo": 0.6}, "threshold_shift_V": 0.704, "largest_force_left_eV_per_angstrom": 0.057, "dopants": {"Mo": {"effective_coordination_number": 3.91, "oxygen_bond_angstrom": 1.792, "share_of_its_oxygens_on_Si": 0.33, "share_of_its_oxygens_on_Hf": 0.22}, "Y": {"effective_coordination_number": 5.19, "oxygen_bond_angstrom": 2.248, "share_of_its_oxygens_on_Si": 0.35, "share_of_its_oxygens_on_Hf": 0.29}}, "Si_O_Si_bridges": 43, "oxygens_on_one_Si": 10, "O_O_bonds": 0}, "structure_from_the_learned_potentials": {"cell_angstrom": [10.5, 10.5, 30.0], "elements": "O Si Si O O Si Si O O Si O O O O O O Si Si O O O O O Si O O O O O Si O O Si Si Si O O O O O Si O Si O O Si O Si O O O O O O Si Si Si O Si O Si O O O O O Si Si Si O O O O O O O Hf O O Hf Hf O Hf O Hf O O Hf O O O Hf O O Hf O Hf O O Hf O O O O Hf O O O Hf Hf O O O Hf O Hf O Hf O O O Hf O Hf O Hf O O O Hf O O Hf O O Hf O Hf O O O Hf O O O O Y O O Mo O Y Mo O O O O O O O O O O Y Y O Mo O O Mo", "tags": "01110110100100100000110011110000010110001101001101000110001101001101100012212112121121211212222111121122221221122221211121122112121112212211212211111111111111111111111111", "positions_angstrom": [[3.617, 1.126, 7.364], [1.278, 6.45, 11.146], [7.445, 0.572, 11.83], [8.163, 0.756, 10.38], [2.63, 7.328, 5.538], [6.828, 5.874, 11.71], [3.209, 1.706, 11.468], [6.095, 4.151, 5.775], [4.742, 8.653, 13.244], [1.507, 3.139, 6.161], [9.418, 0.23, 5.992], [1.864, 7.605, 10.128], [2.141, 4.634, 5.922], [0.182, 6.115, 5.984], [6.182, 2.926, 10.119], [10.441, 2.784, 5.828], [6.279, 2.517, 5.965], [1.749, 6.162, 6.314], [7.219, 9.412, 6.843], [8.988, 1.961, 7.915], [3.597, 0.301, 12.132], [8.38, 10.485, 13.011], [2.459, 2.173, 5.264], [8.832, 9.543, 6.944], [6.195, 4.502, 12.321], [4.197, 8.8, 10.645], [8.184, 8.46, 14.91], [8.62, 4.646, 15.086], [9.32, 8.074, 6.548], [2.61, 7.685, 8.633], [4.846, 8.746, 6.305], [6.202, 2.205, 7.564], [6.778, 5.261, 6.765], [9.102, 9.403, 13.951], [9.443, 6.507, 6.92], [1.634, 6.863, 12.723], [6.894, 1.988, 12.395], [1.699, 2.822, 7.756], [9.465, 6.393, 8.551], [7.808, 2.2, 5.513], [0.744, 7.818, 13.744], [5.613, 6.626, 10.958], [3.26, 8.761, 6.081], [7.856, 5.491, 10.529], [5.09, 1.649, 5.248], [9.194, 1.832, 6.29], [3.004, 1.592, 9.852], [4.681, 9.597, 11.975], [9.324, 9.931, 8.443], [8.42, 6.274, 17.155], [3.969, 6.852, 8.947], [2.619, 8.9, 7.559], [6.53, 4.688, 8.265], [10.169, 6.495, 11.024], [5.905, 3.053, 11.708], [3.077, 2.262, 8.392], [6.088, 8.315, 7.211], [6.265, 6.781, 6.72], [9.326, 5.643, 9.948], [1.785, 2.284, 11.972], [3.602, 1.123, 5.734], [4.334, 2.764, 11.919], [8.343, 5.433, 6.421], [1.749, 6.509, 7.921], [6.161, 10.136, 11.596], [10.008, 8.478, 12.955], [5.746, 3.326, 8.642], [9.248, 0.929, 9.184], [5.013, 7.63, 9.898], [5.972, 8.356, 8.844], [3.092, 10.142, 5.231], [4.138, 3.494, 8.492], [4.167, 3.005, 20.368], [0.275, 8.039, 22.746], [0.324, 9.791, 24.7], [6.522, 7.899, 19.091], [1.689, 9.789, 23.225], [3.844, 0.877, 18.993], [9.414, 6.274, 20.802], [6.938, 2.782, 23.244], [10.473, 8.051, 20.658], [5.527, 1.037, 22.755], [7.955, 2.76, 19.341], [4.152, 6.252, 20.765], [9.53, 4.533, 24.336], [1.407, 7.971, 19.2], [8.382, 9.786, 24.766], [0.146, 4.528, 20.589], [8.195, 2.965, 17.286], [8.05, 4.532, 22.957], [9.145, 8.099, 19.029], [6.938, 6.283, 23.244], [3.125, 9.787, 24.76], [8.384, 6.286, 24.766], [1.689, 2.788, 23.223], [6.611, 9.767, 21.027], [5.259, 8.068, 20.654], [0.287, 4.089, 16.689], [5.764, 4.473, 15.985], [6.941, 9.784, 23.239], [1.404, 9.791, 21.078], [1.441, 2.787, 21.022], [5.568, 2.782, 24.716], [5.523, 4.532, 22.757], [1.688, 6.289, 23.225], [2.804, 8.039, 22.941], [1.725, 4.586, 19.16], [8.053, 8.034, 22.952], [9.528, 8.035, 24.335], [5.457, 4.583, 20.68], [6.702, 6.312, 21.1], [5.524, 8.028, 22.757], [8.383, 2.782, 24.769], [9.53, 1.036, 24.334], [5.569, 6.281, 24.716], [2.588, 9.798, 19.438], [0.273, 4.538, 22.744], [5.216, 1.059, 20.585], [9.106, 1.031, 19.106], [3.358, 9.267, 16.136], [0.325, 2.788, 24.701], [2.609, 2.628, 19.142], [6.628, 2.807, 21.101], [4.271, 4.536, 24.338], [5.568, 9.785, 24.707], [2.669, 6.405, 19.431], [9.395, 9.786, 20.892], [2.807, 1.037, 22.939], [9.286, 4.582, 18.97], [4.272, 8.035, 24.338], [1.431, 6.267, 21.107], [4.078, 9.784, 20.9], [10.479, 1.062, 20.638], [2.802, 4.541, 22.942], [0.324, 6.286, 24.702], [7.917, 9.892, 19.356], [0.278, 1.042, 22.744], [4.273, 1.035, 24.336], [1.356, 1.042, 19.135], [3.179, 5.445, 15.428], [8.055, 1.035, 22.949], [7.995, 6.294, 19.328], [3.126, 2.788, 24.752], [3.126, 6.289, 24.757], [9.859, 3.379, 12.253], [1.998, 1.164, 15.601], [5.481, 8.807, 17.251], [3.915, 8.224, 18.924], [0.013, 1.62, 10.009], [0.443, 3.209, 11.009], [9.958, 4.158, 9.71], [3.617, 7.584, 14.592], [9.129, 4.41, 16.75], [5.406, 7.289, 15.842], [4.153, 5.597, 18.172], [7.385, 6.709, 12.913], [10.174, 10.024, 15.069], [7.575, 9.543, 17.404], [1.609, 4.831, 10.995], [9.397, 2.849, 20.821], [1.893, 9.005, 14.025], [0.417, 7.293, 15.226], [0.947, 9.652, 17.296], [9.494, 8.418, 16.74], [7.238, 6.413, 14.963], [6.729, 4.57, 19.155], [4.171, 4.651, 16.633], [6.594, 1.095, 19.166], [3.429, 3.133, 17.274], [1.67, 10.026, 15.7]]}, "structure_after_r2SCAN": {"cell_angstrom": [10.5, 10.5, 30.0], "elements": "O Si Si O O Si Si O O Si O O O O O O Si Si O O O O O Si O O O O O Si O O Si Si Si O O O O O Si O Si O O Si O Si O O O O O O Si Si Si O Si O Si O O O O O Si Si Si O O O O O O O Hf O O Hf Hf O Hf O Hf O O Hf O O O Hf O O Hf O Hf O O Hf O O O O Hf O O O Hf Hf O O O Hf O Hf O Hf O O O Hf O Hf O Hf O O O Hf O O Hf O O Hf O Hf O O O Hf O O O O Y O O Mo O Y Mo O O O O O O O O O O Y Y O Mo O O Mo", "tags": "01110110100100100000110011110000010110001101001101000110001101001101100012212112121121211212222111121122221221122221211121122112121112212211212211111111111111111111111111", "positions_angstrom": [[3.617, 1.126, 7.364], [1.306, 6.462, 11.17], [7.455, 0.66, 11.753], [8.159, 0.878, 10.321], [2.63, 7.328, 5.538], [6.863, 5.894, 11.691], [3.221, 1.759, 11.472], [6.095, 4.151, 5.775], [4.896, 8.769, 13.221], [1.507, 3.139, 6.161], [9.418, 0.23, 5.992], [1.873, 7.611, 10.129], [2.141, 4.634, 5.922], [0.182, 6.115, 5.984], [6.167, 2.944, 10.128], [10.441, 2.784, 5.828], [6.279, 2.517, 5.965], [1.749, 6.162, 6.314], [7.219, 9.412, 6.843], [8.988, 1.961, 7.915], [3.687, 0.364, 12.106], [8.464, 10.612, 12.884], [2.459, 2.173, 5.264], [8.832, 9.543, 6.944], [6.232, 4.536, 12.327], [4.215, 8.796, 10.661], [8.322, 8.724, 14.868], [8.998, 5.083, 15.065], [9.32, 8.074, 6.548], [2.61, 7.685, 8.633], [4.846, 8.746, 6.305], [6.202, 2.205, 7.564], [6.778, 5.261, 6.765], [9.242, 9.613, 13.85], [9.443, 6.507, 6.92], [1.686, 6.95, 12.722], [6.841, 2.012, 12.401], [1.699, 2.822, 7.756], [9.465, 6.393, 8.551], [7.808, 2.2, 5.513], [0.882, 7.988, 13.713], [5.64, 6.618, 10.931], [3.26, 8.761, 6.081], [7.9, 5.473, 10.538], [5.09, 1.649, 5.248], [9.194, 1.832, 6.29], [2.999, 1.622, 9.863], [4.757, 9.66, 11.918], [9.324, 9.931, 8.443], [8.691, 6.699, 17.151], [3.969, 6.852, 8.947], [2.619, 8.9, 7.559], [6.53, 4.688, 8.265], [10.196, 6.499, 11.033], [5.884, 3.104, 11.708], [3.077, 2.262, 8.392], [6.088, 8.315, 7.211], [6.265, 6.781, 6.72], [9.366, 5.643, 9.948], [1.779, 2.265, 11.998], [3.602, 1.123, 5.734], [4.305, 2.862, 11.919], [8.343, 5.433, 6.421], [1.749, 6.509, 7.921], [6.222, 10.174, 11.479], [10.124, 8.605, 12.922], [5.746, 3.326, 8.642], [9.281, 0.943, 9.163], [5.017, 7.627, 9.892], [5.972, 8.356, 8.844], [3.092, 10.142, 5.231], [4.138, 3.494, 8.492], [4.495, 3.534, 20.351], [0.595, 8.563, 22.722], [0.644, 10.314, 24.677], [6.816, 8.332, 19.033], [2.01, 10.312, 23.202], [4.177, 1.411, 19.017], [9.738, 6.793, 20.789], [7.259, 3.306, 23.22], [10.791, 8.57, 20.619], [5.847, 1.56, 22.732], [8.295, 3.272, 19.319], [4.49, 6.735, 20.632], [9.85, 5.056, 24.312], [1.735, 8.535, 19.164], [8.702, 10.31, 24.742], [0.47, 5.049, 20.569], [8.561, 3.448, 17.282], [8.37, 5.055, 22.934], [9.449, 8.593, 18.994], [7.259, 6.806, 23.22], [3.445, 10.31, 24.736], [8.704, 6.81, 24.742], [2.01, 3.311, 23.199], [6.94, 10.262, 20.969], [5.597, 8.571, 20.613], [0.648, 4.61, 16.721], [6.134, 4.852, 16.038], [7.262, 10.308, 23.216], [1.723, 10.318, 21.074], [1.769, 3.285, 21.0], [5.889, 3.306, 24.693], [5.843, 5.055, 22.734], [2.009, 6.812, 23.202], [3.125, 8.563, 22.918], [2.04, 5.092, 19.165], [8.373, 8.558, 22.929], [9.849, 8.558, 24.312], [5.787, 5.084, 20.674], [7.026, 6.828, 21.088], [5.844, 8.551, 22.733], [8.703, 3.305, 24.746], [9.851, 1.559, 24.311], [5.889, 6.804, 24.693], [2.95, 10.326, 19.469], [0.593, 5.061, 22.72], [5.557, 1.587, 20.562], [9.433, 1.54, 19.079], [3.513, 9.549, 16.062], [0.646, 3.312, 24.678], [2.926, 3.137, 19.134], [6.963, 3.322, 21.086], [4.592, 5.06, 24.314], [5.888, 10.308, 24.683], [2.966, 6.934, 19.358], [9.711, 10.294, 20.849], [3.127, 1.56, 22.916], [9.605, 5.088, 18.974], [4.592, 8.559, 24.314], [1.757, 6.812, 21.073], [4.41, 10.299, 20.915], [10.806, 1.565, 20.606], [3.123, 5.064, 22.918], [0.645, 6.81, 24.678], [8.232, 10.413, 19.289], [0.598, 1.566, 22.72], [4.593, 1.558, 24.313], [1.683, 1.531, 19.094], [3.561, 5.596, 15.141], [8.376, 1.558, 22.926], [8.311, 6.795, 19.31], [3.446, 3.311, 24.729], [3.446, 6.813, 24.733], [9.829, 3.343, 12.22], [2.221, 1.431, 15.336], [5.743, 9.167, 17.151], [4.255, 8.774, 18.91], [0.055, 1.612, 9.985], [0.459, 3.201, 11.012], [10.024, 4.173, 9.698], [3.756, 7.81, 14.598], [9.48, 4.896, 16.736], [5.592, 7.574, 15.83], [4.245, 6.228, 17.9], [7.421, 6.779, 12.866], [10.318, 10.299, 14.902], [7.815, 10.008, 17.365], [1.626, 4.84, 11.065], [9.733, 3.356, 20.802], [2.036, 9.19, 13.925], [0.606, 7.571, 15.243], [1.054, 10.09, 17.119], [9.678, 8.833, 16.662], [7.421, 6.686, 14.918], [7.019, 5.08, 19.126], [4.488, 5.076, 16.527], [6.925, 1.625, 19.146], [3.771, 3.606, 17.286], [1.85, 10.312, 15.544]]}, "run_times": ["melt and quench of 2 cells with the learned potential PET-MAD, 64 runs (170 atoms): 2,051 to 5,493 s each on 4 vCPUs (AMD EPYC, Intel Xeon).", "r²SCAN relaxation, 128 runs (170 atoms): 131 to 1,350 s each on 16 vCPUs (AMD EPYC, Intel Xeon).", "HSE06 single point, 4 runs (170 atoms): 487 to 845 s each on 16 vCPUs (AMD EPYC, Intel Xeon)."]}